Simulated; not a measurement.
{"formula": "YMn2O5", "space_group": "Pbam", "property": "vacancy", "of": {"defect": "O vacancy", "site": ["O", "4h", 0.1512, 0.0675, 0.5], "charge": 0}, "method": {"name": "r²SCAN+U (U = 1.7 eV on Mn) supercell, relaxed in a fixed cell", "program": "dft", "known_error": ""}, "notes": ["It is in an antiferromagnetic supercell of 128 atoms that repeats every 9.2 Å.", "With a U, the energy of elemental O has a shift that is fitted to measured formation enthalpies.", "In the compound the chemical potential of O is at most its element's, and wherever it is lower, the vacancy costs less by as much.", "Only the neutral defect was calculated, though in a crystal with a gap a charged one may cost less.", "An element's sites are numbered in the order in which the structure lists them.", "The remaining notes are on the crystal's structure and ground state.", "In our tests on oxides, the gap in r²SCAN with a U missed measured ones by 0.5 eV on average, and was about as often too wide as too narrow.", "r²SCAN+U can choose the wrong magnetic order, or give one to a crystal that really has none."], "values": {"formation_energy_with_its_atom_put_in_its_element_eV": 2.92, "element_as": "O₂'s fitted energy", "change_of_net_moment_muB": 2.0}, "structure": {"cell": {"a": 7.266, "b": 8.49, "c": 5.686}, "sites": [["Y", "4g", 0.1379, 0.3288, 0], ["Mn", "4e", 0, 0, 0.2548], ["Mn", "4h", 0.0873, 0.6507, 0.5], ["O", "4f", 0, 0.5, 0.2713], ["O", "4g", 0.1624, 0.056, 0], ["O", "4h", 0.1512, 0.0675, 0.5], ["O", "8i", 0.1053, 0.794, 0.2428]], "relaxed_in": "r²SCAN+U (U = 1.7 eV on Mn)", "starting_structure": "a calculated one from the Materials Project"}, "ground_state": {"method": "r²SCAN+U", "program": "dft", "energy_above_hull_meV_per_atom": 0, "magnetic_order": "antiferromagnetic"}, "notes_on_the_results": {"notes": ["Of the sites that DFT relaxed, the cheapest is O3.", "Relaxing moves the nearest atoms: 3 Mn by 0.07 Å outwards on average.", "The crystal's gap in r²SCAN+U is 1.77 eV, and the vacancy leaves 1.0 electrons in it, about 0.4 eV above the valence band.", "Taken as a simple anion's, the vacancy frees two electrons. A U can hold them on single atoms, so relaxations were started with them on chosen atoms, and with none chosen. In the lowest, they go mainly to 2 Mn at 1.9 Å from the empty site. The moment within those atoms' spheres is 3.2 μB, against 2.6 in the crystal. Every start ended in that state. Other placements may be lower.", "A learned potential (PET-OMat) gave DFT its first guesses, and found no other low minimum by pushing the atoms around this vacancy. Also relaxed: another O3, 0.04 eV higher (its largest move is Mn's 0.17 Å and its highest filled level lies about 0.4 eV above the valence band); O2, 0.91 eV higher (its largest move is O's 0.18 Å and its highest filled level lies about 0.5 eV above the valence band); O4, 0.94 eV higher (its largest move is O's 0.34 Å and its highest filled level lies about 0.8 eV above the valence band); another O4, 0.97 eV higher; another O2, 1.05 eV higher. A further site was relaxed only with that potential, which puts O1 higher, though it can misrank them."]}, "run_times": {"this_property": ["The learned potential PET-OMat, relaxations of a supercell with a vacancy (127 atoms, 7 defect positions): 1.9 min on 16 vCPUs (AMD EPYC).", "r²SCAN+U relaxation in a fixed cell, 19 runs (4 k-points, spin-polarised): from 96 s (127 atoms, 5 steps) to 5.0 min (127 atoms, 7 steps) on 16 vCPUs, summing to 56 min.", "r²SCAN+U single point, 4 runs (spin-polarised): from 25 s (64 atoms, 8 k-points) to 3.6 min (127 atoms, 16 k-points) on 16 vCPUs (Intel Xeon), summing to 8.3 min.", "Together these used 18 vCPU-hours.", "Its runs, timed or not, include those on the perfect crystal, but not any shared ones behind its element's energy."]}}